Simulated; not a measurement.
{"formula": "RbKRu2S4", "space_group": "C2", "property": "orbital make-up of the electronic states", "method": {"name": "r²SCAN+rVV10, with Löwdin's projections of the states", "program": "our DFT code", "known_error": "In our tests on 61 crystals, our DFT code and VASP agreed within 0.05 eV on a centre and 1 point on a share nine times in ten, but another choice of orbitals often changes a share by 10 to 60% of itself, and typically moves a centre by 0.1 eV, or by 0.3 for an early metal's d and 0.7 for a metal's p."}, "notes": ["Our DFT code projects the states on free atoms' orbitals, made orthogonal by Löwdin's method, and our own script averages over energy, so counts and shares are approximate.", "A shell's centre is the mean energy of the middle 80% of its filled states, over all its element's atoms, and its marks are the means around their 10% and 90% points. Its count includes its share of the bonds, so a formally empty shell has one too.", "Energies are from the valence-band top, and states are counted down to −12 eV, or −17 for Rb 4p, K 3p and S 3p. A shell may have gaps between its marks, so its centre is a mean and needn't be a level. Weight in a distant band can pull a mark far out, and the centre too.", "The shares of the highest filled and the lowest empty state are means over any states that are degenerate with them. Those within 0.3 eV can differ, since a flatter band nearby can outweigh that state.", "The rest of the states lies in shells that aren't named, such as most elements' outer s, or in no orbital, as between the atoms. Most metals' empty p shells aren't projected on, so their neighbours' counts and shares take in part of that weight.", "These states are calculated without spin–orbit coupling, which would split Rb 4p.", "The remaining notes are on the crystal's structure and ground state.", "r²SCAN+rVV10 can choose the wrong magnetic order, or give one to a crystal that really has none."], "caution": "The crystal's structure or ground state is in some doubt; see the notes after the results.", "values": {"filled_shells": {"Rb 4p": {"electrons_per_atom": 6.0, "centre_eV": -11.37, "lower_mark_eV": -11.4, "upper_mark_eV": -11.3}, "K 3p": {"electrons_per_atom": 6.0, "centre_eV": -14.49, "lower_mark_eV": -14.6, "upper_mark_eV": -14.0}, "Ru 4d": {"electrons_per_atom": 6.9, "centre_eV": -3.42, "lower_mark_eV": -5.6, "upper_mark_eV": -0.5}, "S 3p": {"electrons_per_atom": 4.6, "centre_eV": -3.96, "lower_mark_eV": -5.6, "upper_mark_eV": -1.0}}, "shares_within_0.3_eV_of_the_valence_band_top_percent": {"S 3p": 52, "Ru 4d": 44, "the rest": 4}, "shares_within_0.3_eV_of_the_conduction_band_bottom_percent": {"Ru 4d": 55, "S 3p": 39, "the rest": 6}, "shares_of_the_highest_filled_state_percent": {"S 3p": 60, "Ru 4d": 37, "the rest": 3}, "shares_of_the_lowest_empty_state_percent": {"Ru 4d": 58, "S 3p": 36, "the rest": 7}}, "structure": {"cell": {"a": 7.046, "b": 11.201, "c": 5.419, "beta": 112.95}, "sites": [["Rb", "2a", 0, 0, 0], ["K", "2b", 0, 0.2837, 0.5], ["Ru", "2a", 0, 0.6433, 0], ["Ru", "2b", 0, 0.6435, 0.5], ["S", "4c", 0.1973, 0.5304, 0.3513], ["S", "4c", 0.201, 0.7549, 0.8529]], "relaxed_in": "r²SCAN+rVV10", "starting_structure": "a calculated one from the Open Quantum Materials Database"}, "ground_state": {"method": "r²SCAN+rVV10", "program": "our DFT code", "energy_above_hull_meV_per_atom": 122, "magnetic_order": "ferrimagnetic"}, "notes_on_the_results": {"notes": ["The highest energy at which Rb 4p holds most of the states is −11.26 eV, and the next band begins 4.65 eV above that. The highest energy at which K 3p holds most of the states is −14.41 eV, with no empty range between that and the next filled states.", "The remaining notes are on the crystal's structure and ground state.", "Its opposed Ru moments are equal, as in an antiferromagnet, and it counts as ferrimagnetic only because no symmetry relates their sites.", "Calculated moments can open a gap as narrow as this crystal's in one that is really a metal, as r²SCAN's do in TaSe₂, though a real gap may also be wider.", "The ground state leaves out spin–orbit coupling, which is strong on Ru, and can change or remove the moments, and with them the order and any gap."]}, "run_times": {"this_property": ["Our DFT code, r²SCAN+rVV10 single point with density of states (8 atoms, 7×7×7 k-mesh, 1,100-point k-mesh for the density of states, spin-polarised): 3.1 min on 16 vCPUs (Intel Xeon)."]}}